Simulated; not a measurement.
{"formula": "YCm5N6", "space_group": "C2/m", "property": "electric field gradients and quadrupole couplings", "method": {"name": "r²SCAN", "program": "dft", "known_error": "In our tests on 74 crystals, none a known magnet or with a U, 83 quadrupole couplings lay typically 10% from the measured ones, but small ones can be far off, and in four salts with nearly degenerate d orbitals Fe's Mössbauer splittings were mostly 1.6 to 3 times too large."}, "notes": ["The gradients are for atoms at rest. Vzz is the tensor's principal value of largest size. A coupling is the size of eQVzz/h, for the isotope's tabulated quadrupole moment Q (Stone, IAEA, INDC(NDS)-0833, 2021). A site's number counts its element's sites in the structure's order.", "Spin–orbit coupling is left out, which can move the gradients at and beside Cm. In our tests it moved some heavy elements' by next to nothing, and Bi's in Bi₂Se₃ by over half.", "The gradients are those of the magnetic state, whose order, uneven filling of the orbitals or slight distortion can give a site a gradient or an asymmetry that the structure's symmetry forbids. Where it makes a site's atoms differ, the largest is given. An NQR line leaves out the hyperfine field of that order, which would split it.", "The remaining notes are on the crystal's structure and ground state.", "Nearly all the compounds of Cm from which the hull is built are copies of like elements' compounds, so a missing competing phase is likelier than usual.", "r²SCAN can choose the wrong magnetic order in a metal."], "caution": "Some of these results are doubtful; see the notes after them.", "values": {"sites": {"Y": {"Vzz_1e21_V_per_m2": 0.16, "asymmetry": 0.82}, "Cm1": {"Vzz_1e21_V_per_m2": null}, "Cm2": {"Vzz_1e21_V_per_m2": null}, "Cm3": {"Vzz_1e21_V_per_m2": null}, "N1": {"Vzz_1e21_V_per_m2": 0.28, "asymmetry": 0.22, "Vzz_axis": "along its bonds to Cm and Y", "isotope": "14N", "quadrupole_coupling_size_MHz": 0.139, "highest_NQR_line_MHz": 0.112}, "N2": {"Vzz_1e21_V_per_m2": 0.3, "asymmetry": 0.15, "Vzz_axis": "along its bonds to Cm and Y", "isotope": "14N", "quadrupole_coupling_size_MHz": 0.146, "highest_NQR_line_MHz": 0.115}}}, "structure": {"cell": {"a": 6.14, "b": 10.637, "c": 6.139, "beta": 109.46}, "sites": [["Y", "2a", 0, 0, 0], ["Cm", "2d", 0, 0.5, 0.5], ["Cm", "4g", 0, 0.3332, 0], ["Cm", "4h", 0, 0.1659, 0.5], ["N", "4i", 0.2462, 0, 0.7518], ["N", "8j", 0.247, 0.1645, 0.2474]], "relaxed_in": "r²SCAN", "starting_structure": "a guess, made by putting other elements into another crystal's structure, with its cell estimated from like compounds, by learned potentials and a fit to DFT's volumes"}, "ground_state": {"method": "r²SCAN", "program": "dft", "energy_above_hull_meV_per_atom": 7, "magnetic_order": "ferromagnetic"}, "notes_on_the_results": {"notes": ["In 10²¹ V/m², Vzz comes out as +6.9 (asymmetry 0.99) at Cm1, +3.01 (asymmetry 0.16) at Cm2 and −4.26 (asymmetry 0.35) at Cm3. That isn't given as a value, since the f shell may be partly filled, and this calculation can't be relied on for which of its orbitals are filled.", "At N1, a coarser mesh of k-points changes the gradient by 5%.", "At N2, a coarser mesh of k-points changes the gradient by 6%.", "By Löwdin's projections, N1's p orbital along the axis of Vzz holds 1.38 electrons, and the two across it 1.38 each on average; N2's p orbital along the axis of Vzz holds 1.38 electrons, and the two across it 1.38 each on average. These counts move charge from anions to cations, so they compare only between sites with like neighbours, and to about 0.03 electron. In our tests an imbalance of under 0.2 electron followed the gradient poorly.", "At Y, a coarser mesh of k-points may change the gradient by up to a quarter, or by 0.04 × 10²¹ V/m² where it is small.", "Where the asymmetry is near 1, Vzz's sign and axis say little."]}, "run_times": {"this_property": ["r²SCAN single point with electric field gradients, 2 runs (12 atoms, spin-polarised): 63 s (8×8×8 k-mesh) and 85 s (972 k-points) on 16 vCPUs (Intel Xeon).", "r²SCAN single point (12 atoms, 8×8×8 k-mesh, spin-polarised): 1.9 min on 16 vCPUs (Intel Xeon).", "Together these used 69 vCPU-minutes."]}}